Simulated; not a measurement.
{"material": "amorphous Si₀.₉B₀.₁O₁.₄₂N₀.₃₅ on GaN", "family": "amorphous insulators on GaN and silicon carbide", "design": {"channel": "GaN", "host": "Si", "guest": "B", "share": 0.1, "nitrogen": 0.2}, "what": "one cell of amorphous Si₀.₉B₀.₁O₁.₄₂N₀.₃₅", "formula": "B4N16O60Si39", "method": "Quenched from the melt with the learned potential PET-MAD, which also gave the vibrations, and relaxed with its cell in r²SCAN (our DFT code). The gap with vibrations is from one snapshot, so its difference from the gap at rest is noisy. A gap is at Γ. It passes over one filled level for every 20 anions, and up to as many empty ones that are spread over fewer than ten atoms. The optical permittivity is from r²SCAN in VASP.", "check_against_measurements": {"summary": "Barriers for holes were compared with 18 photoemission values from three groups, mostly of simple oxides on GaN. A change of insulator within one group's values was 0.63 eV off, against 1.03 eV for predicting no change, but among the metal oxides alone it was hardly better than predicting no change. Barriers for electrons failed the same check (1.6 eV off, no better than no change), and oxynitrides, the interface's own dipole and the other properties are unchecked.", "properties": {"barrier for holes": {"bar": "missed, with an error in a change of 0.63 eV, where 0.5 was allowed and predicting no change gives 1.03", "least_change_taken_as_resolved": "0.65 eV"}}, "failed": {"barrier for electrons": "an error in a change of 1.63 eV, against a bar of 0.50 and 1.60 for predicting no change"}}, "known_limit": "Against 12 measured cases on GaN and SiC, ten of this method's conduction edges were within about 0.8 eV, as often high as low. MgO's was about 3 eV too low, and that of an oxide of Al and Ti 1.5 eV too high. So a change in the barrier for electrons between insulators was no better than predicting none.", "caveats": ["By our own rule, a cell is partly crystallised if its cations' strongest Bragg peak is over half a perfect crystal's. Glassy ones have 0.15 to 0.4 of it, and some lie between.", "The hybrid's gaps of these glasses can miss those of real films by about 2 eV either way. Silica's is 9.9 eV against a measured 8.9 (Afanas'ev and Stesmans, 2000), and MgO's barriers on GaN are 2.3 eV for holes and 0.1 for electrons, against a measured 1.2 and 2.8 (Supardan and colleagues, 2019)."], "quench_ps": 13.8, "partly_crystallised": false, "density_g_cm3": 2.222, "optical_permittivity_zz": 2.388, "gap_ev": {"r2scan": 4.525, "hse06": 5.478, "dielectric_dependent_pbe0": 7.782, "dielectric_dependent_pbe0_with_vibrations": 7.357}, "cations": {"B": {"anions_around": 3.0, "median_bond_angstrom": 1.373}, "Si": {"anions_around": 3.897, "median_bond_angstrom": 1.63}}, "largest_force_left_ev_angstrom": 0.061, "structure_from_learned_potential": {"lattice_angstrom": [[12.038, 0.0, 0.0], [0.0, 12.038, 0.0], [0.0, 0.0, 12.038]], "sites_fractional": [["O", 0.2538, 0.0069, 0.2172], ["O", 0.2237, 0.2976, 0.6985], ["O", 0.019, 0.5615, 0.4985], ["O", 0.4154, 0.2749, 0.746], ["Si", 0.47, 0.7753, 0.9567], ["Si", 0.8189, 0.8713, 0.7071], ["Si", 0.7462, 0.3006, 0.7206], ["Si", 0.8009, 0.3082, 0.0578], ["O", 0.7865, 0.2983, 0.4098], ["O", 0.7724, 0.6329, 0.9486], ["O", 0.2665, 0.1703, 0.863], ["Si", 0.6272, 0.1762, 0.9125], ["O", 0.6661, 0.6327, 0.7584], ["N", 0.0175, 0.6296, 0.1146], ["Si", 0.995, 0.0286, 0.7791], ["Si", 0.0705, 0.9489, 0.0005], ["Si", 0.3152, 0.4252, 0.497], ["O", 0.2363, 0.3031, 0.2845], ["O", 0.1257, 0.6178, 0.6779], ["Si", 0.1143, 0.5319, 0.1647], ["O", 0.2179, 0.6375, 0.1184], ["Si", 0.9382, 0.2531, 0.8688], ["O", 0.6255, 0.0396, 0.8935], ["Si", 0.4067, 0.5625, 0.8655], ["O", 0.415, 0.698, 0.8601], ["O", 0.118, 0.1808, 0.1537], ["Si", 0.7507, 0.97, 0.3579], ["O", 0.3338, 0.1198, 0.3799], ["O", 0.7968, 0.3118, 0.1924], ["O", 0.9234, 0.1183, 0.8488], ["O", 0.4377, 0.0593, 0.7826], ["O", 0.1055, 0.8302, 0.0544], ["O", 0.9647, 0.9993, 0.0703], ["Si", 0.0006, 0.1411, 0.3637], ["O", 0.1612, 0.7337, 0.4946], ["O", 0.6154, 0.5368, 0.0893], ["N", 0.1497, 0.4156, 0.1071], ["O", 0.6529, 0.2311, 0.7957], ["O", 0.0733, 0.2772, 0.8575], ["Si", 0.2184, 0.0961, 0.1208], ["Si", 0.5614, 0.6502, 0.4952], ["Si", 0.5024, 0.8945, 0.4421], ["O", 0.7368, 0.0863, 0.424], ["Si", 0.4947, 0.4837, 0.1043], ["N", 0.4846, 0.2003, 0.9449], ["O", 0.6021, 0.7528, 0.944], ["O", 0.911, 0.8284, 0.1764], ["O", 0.1024, 0.5364, 0.2994], ["Si", 0.9128, 0.6938, 0.1909], ["N", 0.6378, 0.8951, 0.4046], ["Si", 0.603, 0.5221, 0.7104], ["Si", 0.8007, 0.188, 0.4873], ["Si", 0.8633, 0.3352, 0.3067], ["N", 0.2276, 0.9194, 0.442], ["N", 0.4177, 0.5464, 0.2086], ["O", 0.4228, 0.9197, 0.3327], ["O", 0.548, 0.5606, 0.5929], ["O", 0.7559, 0.2205, 0.6079], ["Si", 0.4567, 0.8521, 0.6423], ["B", 0.4371, 0.5376, 0.3293], ["O", 0.2596, 0.3037, 0.4848], ["Si", 0.3544, 0.6221, 0.1055], ["O", 0.9141, 0.2657, 0.0037], ["Si", 0.2393, 0.2174, 0.3865], ["O", 0.4086, 0.7425, 0.0737], ["O", 0.1026, 0.1017, 0.7284], ["N", 0.8614, 0.3279, 0.7856], ["O", 0.3944, 0.4523, 0.3912], ["O", 0.7799, 0.9905, 0.2258], ["Si", 0.1823, 0.6153, 0.796], ["O", 0.5455, 0.88, 0.7429], ["N", 0.9346, 0.6852, 0.3323], ["N", 0.5046, 0.7744, 0.5299], ["Si", 0.3029, 0.9201, 0.5615], ["Si", 0.7458, 0.5587, 0.057], ["O", 0.9763, 0.0334, 0.2841], ["O", 0.7888, 0.4376, 0.0251], ["B", 0.334, 0.3268, 0.6867], ["O", 0.7433, 0.8281, 0.6075], ["O", 0.506, 0.499, 0.8036], ["N", 0.8385, 0.8599, 0.4052], ["O", 0.4953, 0.3481, 0.1173], ["O", 0.4535, 0.9068, 0.9389], ["Si", 0.7272, 0.8047, 0.4742], ["Si", 0.4283, 0.2509, 0.0579], ["O", 0.6923, 0.6749, 0.4657], ["Si", 0.396, 0.1755, 0.8327], ["B", 0.1396, 0.8321, 0.4421], ["Si", 0.5206, 0.9716, 0.8408], ["Si", 0.7018, 0.7072, 0.8639], ["O", 0.1286, 0.1439, 0.4006], ["N", 0.3164, 0.8349, 0.6681], ["N", 0.4371, 0.968, 0.5474], ["Si", 0.191, 0.2976, 0.1581], ["Si", 0.9089, 0.9643, 0.1876], ["O", 0.3722, 0.4081, 0.6172], ["N", 0.9181, 0.956, 0.6895], ["Si", 0.9861, 0.5588, 0.368], ["N", 0.4029, 0.53, 0.0037], ["N", 0.1272, 0.666, 0.9026], ["O", 0.9001, 0.4635, 0.3277], ["O", 0.234, 0.5305, 0.5069], ["O", 0.1813, 0.0243, 0.0162], ["B", 0.9387, 0.7983, 0.3809], ["Si", 0.1095, 0.6995, 0.0316], ["O", 0.6767, 0.4151, 0.6878], ["O", 0.5058, 0.6123, 0.3778], ["O", 0.6981, 0.2271, 0.0147], ["Si", 0.1623, 0.2108, 0.7843], ["O", 0.9294, 0.1443, 0.4785], ["O", 0.2903, 0.5374, 0.7994], ["Si", 0.1358, 0.6113, 0.5437], ["Si", 0.3075, 0.9922, 0.3402], ["O", 0.0391, 0.8519, 0.3972], ["O", 0.0459, 0.9405, 0.8709], ["O", 0.9732, 0.258, 0.3019], ["O", 0.7989, 0.6281, 0.1595], ["O", 0.7774, 0.811, 0.819], ["N", 0.3064, 0.2114, 0.1004]]}, "structure_after_r2scan": {"lattice_angstrom": [[12.16, -0.135, 0.167], [-0.135, 11.778, -0.174], [0.167, -0.174, 12.127]], "sites_fractional": [["O", 0.2593, 0.0003, 0.222], ["O", 0.2261, 0.2979, 0.6967], ["O", 0.0177, 0.5589, 0.5009], ["O", 0.4156, 0.2771, 0.7357], ["Si", 0.4673, 0.7792, 0.9579], ["Si", 0.825, 0.8702, 0.7043], ["Si", 0.7494, 0.304, 0.719], ["Si", 0.7999, 0.3088, 0.0528], ["O", 0.7883, 0.305, 0.4053], ["O", 0.7684, 0.6421, 0.9506], ["O", 0.2675, 0.1815, 0.8646], ["Si", 0.6237, 0.1825, 0.9074], ["O", 0.6626, 0.638, 0.7624], ["N", 0.0191, 0.6202, 0.1229], ["Si", 0.0059, 0.0187, 0.7768], ["Si", 0.0742, 0.944, 0.9996], ["Si", 0.3081, 0.4332, 0.4967], ["O", 0.2391, 0.3024, 0.2867], ["O", 0.1221, 0.6057, 0.686], ["Si", 0.118, 0.5284, 0.1706], ["O", 0.218, 0.6365, 0.1205], ["Si", 0.9376, 0.2494, 0.8615], ["O", 0.6185, 0.0432, 0.8883], ["Si", 0.4059, 0.5577, 0.867], ["O", 0.4148, 0.6958, 0.863], ["O", 0.1232, 0.1707, 0.1601], ["Si", 0.7502, 0.9701, 0.3533], ["O", 0.3295, 0.1231, 0.3875], ["O", 0.7998, 0.3122, 0.1871], ["O", 0.9278, 0.1105, 0.8397], ["O", 0.4332, 0.0606, 0.7809], ["O", 0.1038, 0.825, 0.0548], ["O", 0.9674, 0.9959, 0.0678], ["Si", 0.9983, 0.1419, 0.3601], ["O", 0.142, 0.7442, 0.5164], ["O", 0.6144, 0.5421, 0.0857], ["N", 0.1555, 0.4096, 0.1121], ["O", 0.6521, 0.2359, 0.7919], ["O", 0.0718, 0.2778, 0.8522], ["Si", 0.2242, 0.0868, 0.1256], ["Si", 0.5662, 0.6456, 0.494], ["Si", 0.5029, 0.8934, 0.443], ["O", 0.7345, 0.0917, 0.4159], ["Si", 0.4944, 0.4876, 0.1039], ["N", 0.4829, 0.2126, 0.9375], ["O", 0.5993, 0.7631, 0.9458], ["O", 0.913, 0.8235, 0.1762], ["O", 0.1098, 0.5419, 0.3045], ["Si", 0.9138, 0.6881, 0.1964], ["N", 0.638, 0.8944, 0.4048], ["Si", 0.6039, 0.5235, 0.7102], ["Si", 0.7988, 0.1945, 0.4819], ["Si", 0.8655, 0.3362, 0.2998], ["N", 0.2283, 0.9179, 0.4484], ["N", 0.4169, 0.553, 0.2089], ["O", 0.4237, 0.92, 0.3375], ["O", 0.5537, 0.5585, 0.5932], ["O", 0.7535, 0.225, 0.6029], ["Si", 0.4533, 0.8477, 0.6417], ["B", 0.4371, 0.5392, 0.3278], ["O", 0.2426, 0.3128, 0.486], ["Si", 0.3533, 0.6229, 0.1072], ["O", 0.9099, 0.2615, 0.9964], ["Si", 0.2342, 0.2194, 0.3889], ["O", 0.4059, 0.7467, 0.0747], ["O", 0.1148, 0.0939, 0.7293], ["N", 0.8631, 0.3249, 0.7834], ["O", 0.3846, 0.4573, 0.3882], ["O", 0.7802, 0.987, 0.2214], ["Si", 0.1799, 0.6011, 0.8009], ["O", 0.5395, 0.8771, 0.7412], ["N", 0.9367, 0.6872, 0.3362], ["N", 0.5046, 0.7705, 0.5271], ["Si", 0.3029, 0.9141, 0.5652], ["Si", 0.7447, 0.5627, 0.0554], ["O", 0.9738, 0.03, 0.2821], ["O", 0.7883, 0.4399, 0.0212], ["B", 0.3349, 0.3288, 0.6805], ["O", 0.7432, 0.8366, 0.6072], ["O", 0.5047, 0.4956, 0.8008], ["N", 0.8372, 0.8644, 0.4021], ["O", 0.496, 0.3503, 0.1212], ["O", 0.4465, 0.9113, 0.9377], ["Si", 0.7274, 0.8086, 0.4747], ["Si", 0.4283, 0.2529, 0.0571], ["O", 0.6965, 0.6745, 0.4667], ["Si", 0.3955, 0.1827, 0.8278], ["B", 0.1325, 0.8379, 0.453], ["Si", 0.5133, 0.9736, 0.8375], ["Si", 0.6998, 0.7148, 0.8672], ["O", 0.1236, 0.1426, 0.3974], ["N", 0.3146, 0.8277, 0.6688], ["N", 0.4358, 0.9653, 0.5507], ["Si", 0.1951, 0.2918, 0.1626], ["Si", 0.9091, 0.9613, 0.184], ["O", 0.3701, 0.4118, 0.6103], ["N", 0.937, 0.939, 0.6844], ["Si", 0.9912, 0.5619, 0.3706], ["N", 0.403, 0.5266, 0.0049], ["N", 0.124, 0.6504, 0.9091], ["O", 0.9076, 0.4664, 0.3196], ["O", 0.2343, 0.5443, 0.5101], ["O", 0.1883, 0.0158, 0.0185], ["B", 0.939, 0.8041, 0.3829], ["Si", 0.108, 0.691, 0.0361], ["O", 0.6852, 0.4214, 0.6894], ["O", 0.5182, 0.6027, 0.3754], ["O", 0.6934, 0.2297, 0.0113], ["Si", 0.1657, 0.2116, 0.7842], ["O", 0.9251, 0.1498, 0.4741], ["O", 0.2905, 0.5292, 0.8031], ["Si", 0.1295, 0.6141, 0.5529], ["Si", 0.3084, 0.9911, 0.3457], ["O", 0.0381, 0.8589, 0.4031], ["O", 0.053, 0.9353, 0.871], ["O", 0.9723, 0.2569, 0.2959], ["O", 0.7988, 0.6265, 0.1611], ["O", 0.7768, 0.8179, 0.8177], ["N", 0.3106, 0.2052, 0.1036]]}, "run_times": ["r²SCAN and HSE06 on the channel's crystal in our DFT code (4 atoms): 11 s on 16 vCPUs (Intel Xeon).", "melt, quench and vibrations of the glass with PET-MAD, 6 runs (119 atoms): 2,211 to 2,917 s each on 4 vCPUs (AMD EPYC).", "r²SCAN relaxation of the glass in our DFT code, 6 runs (119 atoms): 170 to 788 s each on 16 vCPUs (Intel Xeon).", "levels of the glass in our DFT code, once with HSE06 and twice with dielectric-dependent PBE0, 6 runs (119 atoms): 222 to 330 s each on 16 vCPUs (AMD EPYC, Intel Xeon).", "melt and quench of the insulator on the channel with PET-MAD, 10 runs (312 atoms): 1,081 to 2,598 s each on 16 vCPUs (AMD EPYC, Intel Xeon).", "r²SCAN relaxation of the stack in our DFT code, 10 runs (402 atoms): 479 to 1,534 s each on 16 vCPUs (AMD EPYC, Intel Xeon)."]}